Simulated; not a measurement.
{"molecule": "HfEt", "what": "The cross section and rate for the ionisation of ethylhafnium by electrons, with its polarisability, in the gas", "formula": "C2H5Hf", "ligands": {"Et": "ethyl"}, "about": "Each species is calculated as one molecule in vacuum, in its lowest form found. Molecules are chosen to fill series, and some have never been made.", "series": ["The ions of MEt, in the gas", "The ions of HfX, in the gas", "The ions of HfEtClₙ, in the gas", "The ions of HfEt(NMe2)ₙ, in the gas"], "method": {"structure": "The lowest form found of the neutral, a doublet, from starts that the learned potential OrbMol-v2 proposed. It was relaxed in ωB97X-D3(BJ), in PySCF.", "cross_section": "The binary-encounter-Bethe (BEB) model of Kim and Rudd (Phys. Rev. A 50, 3954), a formula with no fitted constant, on the binding and kinetic energies of Hartree–Fock orbitals from PySCF 2.15.1. Those are in def2-TZVP. The level with the largest share (52%) of the orbital that ωB97X-D3(BJ)'s ion lacks is moved to ωB97M-V's vertical ionisation energy, as is any that lies above that, and the others keep Hartree–Fock's energies, which are often too deep. The rates depend strongly on those levels, so they're rougher than the peak. It's the total over all the ions that a collision gives, but leaves out excitation followed by autoionisation. Orbitals of like energies are listed together. Atoms beyond Ne have that basis uncontracted, and SBKJC core potentials, after Huo and Kim (Chem. Phys. Lett. 319, 576). Ionisation from those cores is left out.", "on_G₀W₀'s_levels": "The same sum, on ωB97X-D3(BJ)'s orbitals in that basis, with their binding energies from PySCF's G₀W₀ (density-fitted, by analytic continuation), and with no level moved. Each estimates a band of the photoelectron spectrum, without spin–orbit coupling, though beyond about 20 eV a real band often breaks up into satellites. Levels that DFT puts deeper than 40 eV only keep DFT's energies, and are marked so. A level's make-up is Löwdin's, in the free atoms' orbitals. Each spin has levels of its own, which only roughly stand for the ion's multiplets.", "dipole_and_polarisability": "ωB97M-V without its VV10 term, in PySCF, with all electrons in x2c-TZVPPall and diffuse functions. The polarisability is the electronic part alone, from the dipole in small static fields."}, "checks_against_measurements": ["On 1 measured peak cross section of a transition metal's compound, BEB on Hartree–Fock's levels is off by 0.30 Å² (2.0%), but that is too few to judge. BEB on G₀W₀'s levels is off by 9.7%.", "The rates, and the cross sections away from the peak, aren't checked.", "On 23 measured first photoelectron bands of transition metals' compounds (mostly closed shells), G₀W₀ is off by a mean of 0.25 eV (2.6%) and at most 0.7 eV, which passes the limit of 5% that was set beforehand. Their deeper levels aren't checked.", "On 16 measured polarisabilities (of hydrides, halides, three metallocenes and OsO4), ωB97M-V is off by a mean of 0.31 Å³ (3.6%), which passes the limit of 6% that was set beforehand, as do its trends. It had no case like this one, so this counts as unchecked."], "doubts": ["Some of these results are doubtful; see the notes after them."], "vertical_ionisation_energy_eV": {"ωB97M-V": 6.29, "PBE0-D3(BJ)": 6.25, "r²SCAN-D4": 6.19, "B2GP-PLYP-D3(BJ)": 6.27, "CCSD(T)": 6.37}, "Hartree–Fock_orbitals_[binding_eV,kinetic_eV,electrons]": [[6.2, 11.8, 1, "moved to the ionisation energy"], [7.2, 16.3, 1], [7.7, 31.7, 1, "moved to the ionisation energy"], [10.2, 31.8, 2], [13.3, 27.3, 2], [13.8, 31.4, 2], [15.6, 25.3, 2], [16.2, 23.7, 2], [22.4, 33.5, 2], [27.3, 34.5, 2], [43.4, 44.1, 2], [44.5, 43.4, 2], [45.3, 43.0, 2], [81.2, 33.1, 2], [304.8, 435.9, 4]], "BEB_cross_section_Å²": {"8 eV": 1.13, "10 eV": 2.54, "12 eV": 3.87, "15 eV": 5.59, "20 eV": 8.16, "30 eV": 11.0, "50 eV": 12.6, "70 eV": 12.5, "100 eV": 11.6, "200 eV": 8.7, "500 eV": 4.92, "1000 eV": 2.94}, "its_peak": {"eV": 56, "Å²": 12.7}, "BEB_rate_coefficient_for_Maxwellian_electrons_m³_per_s": {"kT = 2 eV": {"value": 2.8e-15, "with_the_methods'_highest_and_lowest_ionisation_energies": [2.7e-15, 2.9e-15]}, "kT = 3 eV": {"value": 1.1e-14, "with_the_methods'_highest_and_lowest_ionisation_energies": [1.1e-14, 1.2e-14]}, "kT = 5 eV": {"value": 4.1e-14, "with_the_methods'_highest_and_lowest_ionisation_energies": [4e-14, 4.2e-14]}, "kT = 10 eV": {"value": 1.3e-13, "with_the_methods'_highest_and_lowest_ionisation_energies": [1.3e-13, 1.4e-13]}}, "on_G₀W₀'s_levels": {"G₀W₀_levels_[binding_eV,kinetic_eV,electrons,make-up]": [[6.1, 33.0, 1, "96% Hf 5d"], [6.3, 13.9, 1, "78% Hf 6s"], [7.0, 15.8, 1, "74% Hf 6s, 20% Hf 5d"], [9.5, 31.8, 2, "60% C 2p"], [12.6, 28.0, 2, "51% C 2p, 46% H 1s"], [12.9, 31.9, 2, "76% C 2p, 20% H 1s"], [14.6, 25.8, 2, "65% C 2p, 28% H 1s"], [15.2, 24.2, 2, "64% C 2p, 31% H 1s"], [19.8, 34.4, 2, "38% C 2s, 36% H 1s"], [23.7, 35.3, 2, "59% C 2s, 30% H 1s"], [40.4, 43.6, 4, "99% Hf 5p", "DFT's"], [40.9, 43.4, 2, "100% Hf 5p", "DFT's"], [72.9, 33.6, 2, "99% Hf 5s", "DFT's"], [279.0, 435.5, 4, "99% C 1s", "DFT's"]], "BEB_cross_section_Å²": {"8 eV": 1.19, "10 eV": 2.66, "12 eV": 4.05, "15 eV": 5.99, "20 eV": 8.83, "30 eV": 12.0, "50 eV": 13.7, "70 eV": 13.5, "100 eV": 12.5, "200 eV": 9.37, "500 eV": 5.29, "1000 eV": 3.16}, "its_peak": {"eV": 56, "Å²": 13.7}, "BEB_rate_coefficient_for_Maxwellian_electrons_m³_per_s": {"kT = 2 eV": 2.9e-15, "kT = 3 eV": 1.2e-14, "kT = 5 eV": 4.4e-14, "kT = 10 eV": 1.4e-13}, "agreement": "Its first level, at 6.07 eV, is 2% below ωB97M-V's vertical ionisation energy without its spin–orbit shift. Its peak is 8% above that on Hartree–Fock's levels, and its rate at kT = 3 eV is 6% above theirs."}, "in_ωB97M-V": {"dipole_moment_D": 0.25, "mean_polarisability_Å³": 17.3}, "atoms_in_ωB97X-D3(BJ)_Å": "Hf 0.000 0.000 0.000; C 0.879 0.863 -2.805; C 0.715 1.483 -1.410; H -0.068 0.464 -3.182; H 1.593 0.032 -2.795; H 1.239 1.587 -3.542; H -0.004 2.316 -1.422; H 1.668 1.882 -1.032", "notes_on_the_results": {"doubts": ["In ωB97M-V, HfEt⁺ at the neutral's structure is a mixture of spins (⟨S²⟩ is 0.35, against 0.00 for a pure singlet), and no energy is corrected for that."]}, "run_times": ["ωB97X-D3(BJ) relaxations of a neutral species, with its vibrations, and its single points in four functionals and with spin–orbit coupling, and its ions at that structure, its Hartree–Fock orbitals and its dipole in small fields, in PySCF (8 atoms): 1,616 s on 4 vCPUs (AMD EPYC).", "ωB97X-D3(BJ) single points of a neutral and its cation, with the neutral's Hartree–Fock orbitals and G0W0 levels, in PySCF (8 atoms): 31 s on 4 vCPUs (AMD EPYC)."]}